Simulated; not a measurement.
{"formula": "MgCo(OH)2Cl2", "space_group": "P3m1", "property": "orbital make-up of the electronic states", "method": {"name": "r²SCAN+U+rVV10 (U = 2.3 eV on Co), with Löwdin's projections of the states", "program": "our DFT code", "known_error": "In our tests on eleven compounds of Cr to Ni, VASP's U, which acts on other orbitals than our DFT code's, gave the d states 1 to 9 points more of the valence edge, in one made the lowest empty state another band's, and moved the d states' centre up by up to 0.4 eV and the anion's p down by up to 0.6 in the five where those were compared, while another choice of orbitals often changes a share by 10 to 60% of itself."}, "notes": ["Our DFT code projects the states on free atoms' orbitals, made orthogonal by Löwdin's method, and our own script averages over energy, so counts and shares are approximate.", "A shell's centre is the mean energy of the middle 80% of its filled states, over all its element's atoms, and its marks are the means around their 10% and 90% points. Its count includes its share of the bonds, so a formally empty shell has one too.", "What a shell has below the lowest energy that is counted, as in the 2s bands of N, O and F, is left out, so its count can be short.", "Energies are from the valence-band top, and states are counted down to −12 eV. A shell may have gaps between its marks, so its centre is a mean and needn't be a level. Weight in a distant band can pull a mark far out, and the centre too.", "The U lowers the filled states of the shell that it acts on and raises the empty ones, so these figures depend on its size.", "The shares of the highest filled and the lowest empty state are means over any states that are degenerate with them. Those within 0.3 eV can differ, since a flatter band nearby can outweigh that state.", "The rest of the states lies in shells that aren't named, such as most elements' outer s, or in no orbital, as between the atoms. Most metals' empty p shells aren't projected on, so their neighbours' counts and shares take in part of that weight.", "The remaining notes are on the crystal's structure and ground state.", "In our tests on oxides, the gap in r²SCAN with a U missed measured ones by 0.5 eV on average, and was about as often too wide as too narrow.", "r²SCAN+U+rVV10 can choose the wrong magnetic order, or give one to a crystal that really has none."], "caution": "The crystal's structure or ground state is in some doubt; see the notes after the results.", "structure": {"cell": {"a": 3.365, "c": 10.165}, "sites": [["Mg", "1a", 0, 0, 0], ["Co", "1b", "1/3", "2/3", 0.4989], ["O", "1c", "2/3", "1/3", 0.0754], ["O", "1c", "2/3", "1/3", 0.574], ["H", "1c", "2/3", "1/3", 0.1707], ["H", "1c", "2/3", "1/3", 0.6694], ["Cl", "1a", 0, 0, 0.3428], ["Cl", "1b", "1/3", "2/3", 0.8386]], "relaxed_in": "r²SCAN+U+rVV10 (U = 2.3 eV on Co)", "starting_structure": "a calculated one from the Open Quantum Materials Database"}, "values": {"filled_shells": {"Co 3d": {"electrons_per_atom": 7.2, "centre_eV": -2.69, "lower_mark_eV": -5.1, "upper_mark_eV": -0.5}, "O 2p": {"electrons_per_atom": 5.2, "centre_eV": -3.81, "lower_mark_eV": -6.5, "upper_mark_eV": -1.5}, "H 1s": {"electrons_per_atom": 0.3, "centre_eV": -6.28, "lower_mark_eV": -6.9, "upper_mark_eV": -3.7}, "Cl 3p": {"electrons_per_atom": 5.7, "centre_eV": -2.28, "lower_mark_eV": -4.2, "upper_mark_eV": -0.7}}, "shares_within_0.3_eV_of_the_valence_band_top_percent": {"Cl 3p": 49, "Co 3d": 29, "O 2p": 21, "the rest": 1}, "shares_within_0.3_eV_of_the_conduction_band_bottom_percent": {"Co 3d": 94, "Cl 3p": 2, "the rest": 3}, "shares_of_the_highest_filled_state_percent": {"Cl 3p": 54, "O 2p": 24, "Co 3d": 22, "the rest": 1}, "shares_of_the_lowest_empty_state_percent": {"Co 3d": 93, "O 2p": 1, "the rest": 6}, "other_spins_edge_below_the_valence_band_top_eV": 0.27, "other_spins_edge_above_the_conduction_band_bottom_eV": 0.79, "top_and_bottom_have_opposite_spins": true}, "ground_state": {"method": "r²SCAN+U+rVV10", "program": "our DFT code", "energy_above_hull_meV_per_atom": 30, "magnetic_order": "ferromagnetic", "kind_of_order_is_decided_in_this_method": false}, "notes_on_the_results": {"notes": ["The remaining notes are on the crystal's structure and ground state.", "The magnetic order is undecided, since the lowest states are too close to rank with confidence.", "The electrons with a U may settle in several states, and this is the lowest that a search found in this cell."]}, "run_times": {"this_property": ["Our DFT code, r²SCAN+U+rVV10 single point with density of states (8 atoms, 243 k-points, 2,166-point k-mesh for the density of states, spin-polarised): 25 s on 16 vCPUs (Intel Xeon)."]}}